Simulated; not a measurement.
{"formula": "ZnGa2Te2S2", "space_group": "P1", "property": "band gap", "method": {"name": "HSE06, without phonons or spin–orbit coupling, but for the values that name the coupling", "program": "dft", "known_error": "In our tests on 150 semiconductors to which it gave 1 to 4 eV, HSE06 missed the measured gap by 0.3 eV on average, and was up to about 1 eV too narrow in ionic ones."}, "notes": ["The change that spin–orbit coupling makes to the gap is from HSE06 made self-consistent with it.", "In our tests on 16 gaps under 4 eV, HSE06 with the coupling was 0.2 eV narrower than measured on average, and it can be 1 eV narrower in an ionic crystal."], "values": {"band_gap_eV": 2.39, "gap_type": "direct", "valence_top_at": "Γ", "conduction_bottom_at": "Γ", "least_direct_gap_eV": 2.39, "band_gap_with_spin_orbit_eV": 2.29, "least_direct_gap_with_spin_orbit_eV": 2.29}, "structure": {"cell": {"a": 5.531, "b": 5.727, "c": 6.741, "alpha": 113.03, "beta": 113.61, "gamma": 90.2}, "sites": [["Zn", "1a", 0, 0, 0], ["Ga", "1a", 0.2795, 0.7742, 0.4919], ["Ga", "1a", 0.4944, 0.5486, 0.9857], ["Te", "1a", 0.092, 0.1563, 0.7146], ["Te", "1a", 0.864, 0.3994, 0.2704], ["S", "1a", 0.3802, 0.8897, 0.2371], ["S", "1a", 0.6279, 0.6567, 0.7453]], "relaxed_in": "r²SCAN+rVV10", "starting_structure": "a calculated one from the Open Quantum Materials Database"}, "ground_state": {"method": "r²SCAN+rVV10", "program": "dft", "energy_above_hull_meV_per_atom": 38, "band_gap_eV": 1.92, "band_gap_with_spin_orbit_eV": 1.84, "magnetic_order": "none"}, "run_times": {"this_property": ["HSE06 single point with band energies (7 atoms, 4×4×4 k-mesh, bands at 4 k-points): 34 s on 16 vCPUs (AMD EPYC).", "HSE06 single point (7 atoms, 3×3×3 k-mesh): 12 s on 16 vCPUs (AMD EPYC).", "HSE06+SOC single point (7 atoms, 3×3×3 k-mesh): 2.3 min on 16 vCPUs (Intel Xeon).", "Together these used 49 vCPU-minutes."]}}